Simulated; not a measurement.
{"fragment": "Al", "formula": "Al", "covered_by": "Al*, 16 in the cell, or 15.8 a nm²", "face": "RhAl(110)", "about": "Part of a network of reactions for the thermal atomic layer deposition of RhAl on itself. The slab was cut from the crystal at rev-vdW-DF2's lattice (a = 2.990 Å), and is 6.4 Å thick, with its lowest 50% of atoms held and Al and Rh outermost. In rev-vdW-DF2 it had the lowest surface energy of 8 endings of 5 low-index faces that aren't polar, each in its smallest cell, at chemical potentials midway between those of the film's equilibria with its two neighbouring solids. In rev-vdW-DF2's tests of this slab with Cl, CO and an adatom, a finer k-mesh than the energies' moved an energy of adsorption by up to 0.04 eV (2.3%), a wider cell (where the site was the same) by 0.009 eV (0.5%), and more held layers by 0.06 eV (3.7%), where the percentages are of those energies' mean size.", "method": "Plane-wave PAW DFT in our DFT code. rev-vdW-DF2 made the structures and vibrations, from starts that learned potentials proposed, and r²SCAN+rVV10, optB88-vdW and RPBE are single points on those structures. optB88-vdW is close kin to rev-vdW-DF2, so their agreement shows little. RPBE has no dispersion, so it binds large fragments too weakly, to the slab and to each other. A star marks what is adsorbed. Energies are electronic, with no zero-point energy unless they say so. PET-MAD ran with D3 dispersion. The slab is Al32Rh32, with its lowest 32 atoms held, in a cell of 1.01 nm² by 25 Å, with a dipole correction. Its k-mesh is 2×2 shifted for structures and 3×3 for energies, which are extrapolated from a Gaussian smearing of 0.2 eV. Each energy had a search for lower electronic states. rev-vdW-DF2's also tested for a magnet, and the other methods have spin only where it found one. In a bond or a structure the slab's atoms are marked (s) and the layer's (l), and z is from the slab's highest atom under the layer alone. Atoms count as bonded within 1.22 times the sum of their covalent radii plus 0.1 Å, and hollows of different stacking aren't told apart. Wavenumbers are with the slab held still, so by the reduced mass the stretch of a bond to one of its atoms is too low, by up to about half where that atom is much the lighter. The layer is held still too, so the stretch of a heavy atom's bond to one of its light atoms can be several times too low. The layer serves as the surface. Its atoms stay near their places in the lowest arrangement found in which all touch the slab, and none of the slab's moves by over about 1.8 Å. Each energy is taken against that layer alone. Whatever the equation names is added to the whole layer. Whether such a layer would form, or last at a process's temperature, isn't tested here.", "the_layer_alone_in_rev-vdW-DF2": {"copies_by_their_bonds": {"Al to 1 Al and 1 Rh": 4, "Al to 1 Al and 2 Rh": 4, "Al to 2 Al and 1 Rh": 4, "Al to 2 Al": 2, "Al to 2 Al and 2 Rh": 2}, "contacts_of_bonding_length_between_copies": {"Al–Al": 48}}, "known_errors": ["Against 9 binding energies of H, O and small molecules on Ru, Rh and Ir, derived from measurements, the mean absolute error was 0.33 eV (29% of the mean size) in rev-vdW-DF2, 0.49 (43%) in r²SCAN+rVV10, 0.33 (29%) in optB88-vdW and 0.29 (25%) in RPBE. In rev-vdW-DF2, all of them were too strong. RPBE's error is mostly that of NH₃ and two alkanes, which it binds too weakly or not at all. In rev-vdW-DF2, 7 differences between them of over 0.2 eV (0.61 on average) were 25% off, and 100% had the right sign. So rev-vdW-DF2 missed our pass mark (0.2 eV and 25%, with differences under 50% off and 85% right in sign). Trends between faces are barely tested. No measured case had a halogen, a precursor or a large ligand, or was on Mo or a compound.", "That check is of clean faces. Among spectators only two values were checked, water's binding among O on Ru and CO's barrier to burning among O on Rh (with 0.44 of a layer, against the measured 0.5), and the mean absolute error was 0.18 eV (20% of the mean size) in rev-vdW-DF2, 0.33 (37%) in r²SCAN+rVV10, 0.18 (21%) in optB88-vdW and 0.27 (30%) in RPBE. These are too few for a pass.", "A lower arrangement may exist. A fragment that is no step's reactant has seldom had such a start.", "Of 161 random states and tops on covered faces, a search twice as long from another seed found one lower by over 0.1 eV for 29 (18%), by 1.12 eV at most, and only a higher one for 25. It found one for 1 of the 2 that had none.", "In 14 random cases with no spin in the narrower cells, VASP's r²SCAN+rVV10 gave the saddles' heights over their two ends within 0.008 eV of this program's on average (1.0% of their mean size), and 0.04 eV at worst."], "search": "The learned potential PET-MAD relaxed 32 starts. Another learned potential relaxed the lowest again, with more starts. DFT relaxed 5 of the proposed structures.", "reaction": "Al(solid) → Al*", "its_energy_eV": {"covered": {"rev-vdW-DF2": 0.55, "r²SCAN+rVV10": 0.77, "optB88-vdW": 0.44, "RPBE": 0.64, "range": "0.33 eV, 55% of their mean size (0.33 eV without RPBE)", "signs": "agree"}, "clean": {"rev-vdW-DF2": -0.6, "r²SCAN+rVV10": -0.55, "optB88-vdW": -0.64, "RPBE": -0.36}}, "rise_from_the_clean_face_eV": {"rev-vdW-DF2": 1.15, "r²SCAN+rVV10": 1.32, "optB88-vdW": 1.08, "RPBE": 1.0, "range": "0.32 eV, 28% of their mean size (0.24 eV without RPBE)", "signs": "agree"}, "in_rev-vdW-DF2": {"bonded": "Al to 4 Al", "bonded_on_the_clean_face": "Al to 2 Al and 2 Rh", "bonds_to_the_slab_Å": {"Al1–Al(l)": [2.63, 2.72, 2.76, 2.77]}, "bader_charge_e": "not given, as its basins were doubtful", "work_function_eV": {"the_layer_alone": 4.21, "with_it": 4.33}, "wavenumbers_cm-1": "128 196 210", "structure_Å": "Al1 0.00 0.00 4.37; Al(l) -0.74 -1.84 2.50; Al(l) 1.32 -0.32 1.95; Al(l) -1.81 0.59 2.37; Al(l) 0.50 2.14 2.93"}, "doubts": ["Some of these results are doubtful; see the notes after them."], "notes_on_the_results": {"doubts": ["Al* moves distant atoms of the slab or the layer by up to 0.61 Å, so its energy may include a change of the face itself."]}, "run_times": ["a search for a fragment's layers with the learned potential PET-MAD (84 atoms): 952 s on 16 vCPUs (AMD EPYC).", "anneals by molecular dynamics, and relaxations with a learned potential, and not DFT (80 atoms): 127 s on one shared H100.", "relaxations with a learned potential, and not DFT, 2 runs (80 to 81 atoms): 1 to 3 s each on one shared H100.", "rev-vdW-DF2 relaxation of a slab in our DFT code, 8 runs (80 to 81 atoms): 32 to 147 s each on 16 vCPUs (AMD EPYC, Intel Xeon).", "rev-vdW-DF2 single point on a slab in our DFT code, with a search for lower electronic states, 4 runs (80 to 81 atoms): 18 to 603 s each on 16 vCPUs (AMD EPYC, Intel Xeon).", "a search for a fragment's poses with the learned potential PET-MAD (81 atoms): 167 s on 16 vCPUs (Intel Xeon).", "r²SCAN+rVV10 single point on a slab in our DFT code, with a search for lower electronic states, 2 runs (80 to 81 atoms): 91 to 385 s each on 16 vCPUs (AMD EPYC, Intel Xeon).", "optB88-vdW single point on a slab in our DFT code, with a search for lower electronic states, 2 runs (80 to 81 atoms): 45 to 74 s each on 16 vCPUs (Intel Xeon).", "RPBE single point on a slab in our DFT code, with a search for lower electronic states, 2 runs (80 to 81 atoms): 24 to 141 s each on 16 vCPUs (AMD EPYC, Intel Xeon).", "rev-vdW-DF2 force constants of an adsorbate by finite differences in our DFT code (81 atoms): 50 s on 16 vCPUs (AMD EPYC)."]}